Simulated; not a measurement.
{"formula": "Bi4In2S9", "space_group": "P-3c1", "property": "point defect", "of": {"defect": "S on In's site"}, "method": {"name": "HSE06 supercell at one k-point, with the atoms held where r²SCAN+rVV10 left them after a search in PBEsol, and corrected for its size", "program": "VASP 6.6.1, with our DFT code for the band gap and the permittivities, and pydefect 0.10.1 for the correction"}, "notes": ["Charges from +3 to −1 were calculated, in a supercell of 90 atoms whose images lie 11.9 Å apart. There, at one mean-value k-point, away from Γ, VASP relaxed 19 defect structures with PBEsol, and then, with r²SCAN+rVV10, the best at each charge that the defect held. A relaxation stops, often at its first step in the second functional, once it is predicted to gain under 4 meV more in the first or 8 meV in the second, and that gain is counted. One that runs out of steps may have up to 50 meV left. The size correction (after Kumagai and Oba) uses a static permittivity of 36 to 42 by axis.", "Only the nearest neighbours are listed, so longer bonds may be left out.", "The remaining notes are on the crystal's structure and ground state.", "The ground state's band edges weren't searched for again with spin–orbit coupling, so its gap with that may be too wide. The ground state's two gaps alone don't show whether spin–orbit coupling has inverted the bands.", "Without spin–orbit coupling, the gap in r²SCAN+rVV10 of a compound of Pb, Bi or Po can be far wider than the real one, as it is in PbTe and Bi₂Te₃.", "With spin–orbit coupling a gap in r²SCAN+rVV10 is usually too narrow, unless the bands are inverted, so it needn't be nearer the real one than the gap without."], "caution": "Some of these results are doubtful; see the notes after them.", "values": {"host_band_gap_eV": 1.26, "stable_charges": [1, -1], "transition_levels": [{"charges": "+1/-1", "above_valence_band_eV": 0.58, "below_conduction_band_eV": 0.68}]}, "structure": {"cell": {"a": 6.896, "c": 18.559}, "sites": [["Bi", "4d", "1/3", "2/3", 0.02], ["Bi", "4d", "1/3", "2/3", 0.3137], ["In", "4c", 0, 0, 0.1509], ["S", "6f", 0.2833, 0, 0.25], ["S", "12g", 0.0316, 0.348, 0.9142]], "relaxed_in": "r²SCAN+rVV10", "starting_structure": "a calculated one from the Alexandria database"}, "ground_state": {"method": "r²SCAN+rVV10", "program": "our DFT code", "energy_above_hull_meV_per_atom": 69, "magnetic_order": "none"}, "notes_on_the_results": {"notes": ["VASP then ran HSE06 on four of the defect's structures and on the perfect cell, with the atoms held. Those are the states that were stable in r²SCAN or might become so, and the hybrid hasn't tested any other charge. The valence-band top is the perfect cell's highest level, moved by r²SCAN's step from its k-point to the true top, and the gap of 1.3 eV is HSE06's by our DFT code. These values leave out spin–orbit coupling, which narrows the ground state's gap by 0.34 eV.", "As the Fermi level rises through the gap, the defect's charge goes from +1 to −1. (+1/−1) lies 0.58 eV above the valence-band top and 0.68 eV below the conduction-band bottom. It takes more than one electron at once (negative U), and there the charge 0 lies 0.30 eV higher.", "Counting from the valence-band top, the study from r²SCAN+rVV10's energies, in the same gap, has (+1/−1) at 0.45 eV.", "At a charge of +1, it has 3 S at 2.09 Å, where In had 6 S at 2.60 to 2.68 Å (of which 3 S are now 3.16 Å away), and lies 0.9 Å off the site. At a charge of −1, it has 2 S at 2.08 Å, where In had 6 S at 2.60 to 2.68 Å (of which 4 S are now 3.05 to 3.49 Å away), and lies 0.7 Å off the site, and one S atom has moved 1.5 Å away from the defect's site.", "At a charge of +1, HSE06 leaves a force of 0.8 eV/Å, net of any in the perfect cell, on an atom, so that state might gain up to some tenths of an eV by relaxing."], "on_the_method": {"known_error": "This sort of defect wasn't checked systematically, but donors' levels deeper than 0.1 eV were 0.3 eV from measured ones on average, and anion vacancies' 0.5 eV."}}, "run_times": {"this_property": ["Our DFT code, r²SCAN single point (30 atoms, 36 k-points): 43 s on 4 vCPUs (Intel Xeon Platinum 8259CL).", "Our DFT code, r²SCAN single point (30 atoms, 72 k-points): 13 s on 16 vCPUs (AMD EPYC).", "Our DFT code, r²SCAN single point with band energies, 2 runs (30 atoms, 36 k-points): 11 s (bands at 4 k-points) and 26 s (bands at 48 k-points) on 16 vCPUs (AMD EPYC).", "Our DFT code, HSE06 single point (30 atoms, 36 k-points): 3.1 min on 32 vCPUs (AMD EPYC).", "Our DFT code, r²SCAN single point with band energies (30 atoms, 36 k-points, bands at 4 k-points): 18 s on 4 vCPUs (AMD EPYC 9R45).", "Our DFT code, r²SCAN DFPT Γ-point phonons, permittivity and Born charges with their ground state (30 atoms, 36 k-points, further k-points of its own for the field's response): 11 s on one H100 GPU.", "pydefect, finite-size charge corrections, 28 runs: 2 to 6 s each on 4 vCPUs, summing to 81 s.", "Its runs, timed or not, include those on the perfect crystal, and the semilocal search for the defect's structures."]}}